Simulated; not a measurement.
{"formula": "InAl3P4", "space_group": "P-43m", "property": "orbital make-up of the electronic states", "method": {"name": "r²SCAN, with Löwdin's projections of the states", "program": "our DFT code", "known_error": "In our tests on 61 crystals, our DFT code and VASP agreed within 0.05 eV on a centre and 1 point on a share nine times in ten, but another choice of orbitals often changes a share by 10 to 60% of itself, and typically moves a centre by 0.1 eV, or by 0.3 for an early metal's d and 0.7 for a metal's p."}, "notes": ["Our DFT code projects the states on free atoms' orbitals, made orthogonal by Löwdin's method, and our own script averages over energy, so counts and shares are approximate.", "A shell's centre is the mean energy of the middle 80% of its filled states, over all its element's atoms, and its marks are the means around their 10% and 90% points. Its count includes its share of the bonds, so a formally empty shell has one too.", "Energies are from the valence-band top, and states are counted down to −17 eV. A shell may have gaps between its marks, so its centre is a mean and needn't be a level. Weight in a distant band can pull a mark far out, and the centre too.", "The shares of the highest filled and the lowest empty state are means over any states that are degenerate with them. Those within 0.3 eV can differ, since a flatter band nearby can outweigh that state.", "The rest of the states lies in shells that aren't named, such as most elements' outer s, or in no orbital, as between the atoms.", "These states are calculated without spin–orbit coupling, which would split In 5p.", "The remaining notes are on the crystal's structure and ground state.", "The gap in r²SCAN is typically 20 to 30% too narrow, by our tests."], "values": {"filled_shells": {"In 5s": {"electrons_per_atom": 1.0, "centre_eV": -5.74, "lower_mark_eV": -10.7, "upper_mark_eV": -2.7}, "In 5p": {"electrons_per_atom": 1.7, "centre_eV": null, "lower_mark_eV": null, "upper_mark_eV": -0.7}, "Al 3p": {"electrons_per_atom": 1.7, "centre_eV": null, "lower_mark_eV": null, "upper_mark_eV": -1.3}, "P 3p": {"electrons_per_atom": 4.0, "centre_eV": -2.46, "lower_mark_eV": -5.1, "upper_mark_eV": -0.7}}, "shares_within_0.3_eV_of_the_valence_band_top_percent": {"P 3p": 85, "In 5p": 7, "Al 3p": 5, "the rest": 3}, "shares_within_0.3_eV_of_the_conduction_band_bottom_percent": {"Al 3p": 42, "In 5p": 12, "P 3p": 7, "In 5s": 4, "the rest": 35}, "shares_of_the_highest_filled_state_percent": {"P 3p": 87, "In 5p": 7, "Al 3p": 2, "the rest": 4}, "shares_of_the_lowest_empty_state_percent": {"Al 3p": 49, "In 5p": 12, "P 3p": 3, "the rest": 36}}, "structure": {"cell": {"a": 5.58}, "sites": [["In", "1a", 0, 0, 0], ["Al", "3c", 0, 0.5, 0.5], ["P", "4e", 0.261, 0.261, 0.261]], "relaxed_in": "r²SCAN", "starting_structure": "an ordered model of a disordered alloy, made by putting other elements into a structure from the Materials Project or the Crystallography Open Database and relaxing it with the learned potential PET-OMat"}, "ground_state": {"method": "r²SCAN", "program": "our DFT code", "energy_above_hull_meV_per_atom": 12, "magnetic_order": "none"}, "notes_on_the_results": {"notes": ["Part of In 5p lies far down, among the s bands, which pull its lower mark down to −10.3 eV, and can pull its centre too, which comes out at −3.88 eV, so neither is given as a value.", "Part of Al 3p lies far down, among the s bands, which pull its lower mark down to −10.4 eV, and can pull its centre too, which comes out at −4.48 eV, so neither is given as a value."]}, "run_times": {"this_property": ["Our DFT code, r²SCAN single point with density of states (8 atoms, 5×5×5 k-mesh, 10×10×10 k-mesh for the density of states): 12 s on 4 vCPUs (AMD EPYC)."]}}